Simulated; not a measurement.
{"formula": "Zr5Zn3In", "space_group": "P6_3/mcm", "property": "electric field gradients and quadrupole couplings", "method": {"name": "r²SCAN", "program": "dft", "known_error": "In our tests on 74 crystals, none a known magnet or with a U, 83 quadrupole couplings lay typically 10% from the measured ones, but small ones can be far off, and in four salts with nearly degenerate d orbitals Fe's Mössbauer splittings were mostly 1.6 to 3 times too large."}, "notes": ["The gradients are for atoms at rest. Vzz is the tensor's principal value of largest size. A coupling is the size of eQVzz/h, for the isotope's tabulated quadrupole moment Q (Stone, IAEA, INDC(NDS)-0833, 2021). A site's number counts its element's sites in the structure's order.", "Spin–orbit coupling is left out, which can move the gradients at and beside In. In our tests it moved some heavy elements' by next to nothing, and Bi's in Bi₂Se₃ by over half.", "The gradients are those of the magnetic state, whose order, uneven filling of the orbitals or slight distortion can give a site a gradient or an asymmetry that the structure's symmetry forbids. Where it makes a site's atoms differ, the largest is given. An NQR line leaves out the hyperfine field of that order, which would split it."], "caution": "Some of these results are doubtful; see the notes after them.", "values": {"sites": {"Zr1": {"Vzz_1e21_V_per_m2": 2.64, "asymmetry": 0.0, "isotope": "91Zr", "quadrupole_coupling_size_MHz": 11.2, "highest_NQR_line_MHz": 3.37}, "Zr2": {"Vzz_1e21_V_per_m2": -3.3, "asymmetry": 0.88, "isotope": "91Zr", "quadrupole_coupling_size_MHz": 14.0, "highest_NQR_line_MHz": 3.78}, "Zn": {"Vzz_1e21_V_per_m2": 4.92, "asymmetry": 0.63, "isotope": "67Zn", "quadrupole_coupling_size_MHz": 14.5, "highest_NQR_line_MHz": 4.08}, "In": {"Vzz_1e21_V_per_m2": 4.36, "asymmetry": 0.0, "Vzz_axis": "along c (towards a neighbouring In)", "isotope": "115In", "quadrupole_coupling_size_MHz": 81.4, "highest_NQR_line_MHz": 13.6}}}, "structure": {"cell": {"a": 8.401, "c": 5.859}, "sites": [["Zr", "4d", "1/3", "2/3", 0], ["Zr", "6g", 0.3229, 0, 0.25], ["Zn", "6g", 0.6477, 0, 0.25], ["In", "2b", 0, 0, 0]], "relaxed_in": "r²SCAN", "starting_structure": "a calculated one from the Alexandria database"}, "ground_state": {"method": "r²SCAN", "program": "dft", "energy_above_hull_meV_per_atom": 82, "magnetic_order": "antiferromagnetic"}, "notes_on_the_results": {"notes": ["By Löwdin's projections, In's p orbital along the axis of Vzz holds 0.74 electrons, and the two across it 0.99 each on average. These counts move charge from anions to cations, so they compare only between sites with like neighbours, and to about 0.03 electron. In our tests such counts followed large changes of a gradient, but not always those of about 10%.", "At Zr1, Zr2 and Zn, a coarser mesh of k-points may change the gradient by up to a quarter, or by 0.04 × 10²¹ V/m² where it is small.", "Where the asymmetry is near 1, Vzz's sign and axis say little.", "The remaining notes are on the crystal's structure and ground state.", "DFT often gives a metal weak moments that the real one lacks, so this one's may not be real."]}, "run_times": {"this_property": ["r²SCAN single point with electric field gradients, 2 runs (18 atoms, spin-polarised): 2.5 min (324 k-points) and 4.8 min (704 k-points) on 16 vCPUs (Intel Xeon).", "r²SCAN single point (18 atoms, 324 k-points, spin-polarised): 2.0 min on 16 vCPUs (Intel Xeon).", "Together these used 2.5 vCPU-hours."]}}